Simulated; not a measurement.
{"formula": "CdP4", "space_group": "P2_1/c", "property": "relaxed structure and ground state", "method": {"name": "rVV10", "program": "VASP 6.6.1", "in_general": "The crystal is relaxed with density functional theory in VASP, a plane-wave PAW code, using rVV10, a nonlocal van der Waals functional, with spin. DFT starts from a learned potential's guess (PET-MAD or PET-OMat) where that lies near the starting structure, and from the starting structure too where the guess goes far. A few collinear magnetic orders are tried wherever a moment survives, and the relaxation keeps the starting symmetry unless such an order lowers it. All this is at 0 K, for perfectly ordered crystals, without zero-point energy, spin–orbit coupling or a Hubbard U. VASP gives the energies, forces and stresses, and our own optimiser moves the atoms and the cell, with the stress corrected for the finite cutoff."}, "values": {"volume_Å3_per_atom": 21.37, "density_g_per_cm3": 3.67, "formation_energy_eV_per_atom": -0.094, "band_gap_eV": 0.48, "least_direct_gap_eV": 0.63, "magnetic_order": "none"}, "structure": {"cell": {"a": 5.332, "b": 5.232, "c": 7.77, "beta": 99.77}, "sites": [["Cd", "2a", 0, 0, 0], ["P", "4e", 0.2609, 0.2105, 0.7514], ["P", "4e", 0.398, 0.6024, 0.0995]], "relaxed_in": "rVV10", "starting_structure": "a measured one from the Crystallography Open Database", "before_relaxation": {"space_group": "P2_1/c", "cell": {"a": 5.27, "b": 5.19, "c": 7.66, "beta": 99.47}, "sites": [["Cd", "2a", 0, 0, 0], ["P", "4e", 0.259, 0.205, 0.75], ["P", "4e", 0.398, 0.603, 0.097]]}}, "measured": ["Measured at an unlisted temperature: a = 5.270 Å, b = 5.190 Å, c = 7.660 Å and β = 99.47° (Krebs et al., Zeitschrift für anorganische und allgemeine Chemie 285, 15, 1956; COD 1537549). The relaxed volume is 3.4% larger. In the measured cell, the relaxed fractional coordinates put every atom within 0.04 Å of its measured place."], "notes_on_the_results": {"notes": ["Relaxed CdP₄: space group P2_1/c, 10 atoms in the primitive cell, 21.37 Å³ per atom, 3.67 g/cm³", "Neighbours: Cd has 6 P (2 at 2.67, 2 at 2.79 and 2 at 2.98 Å) [CdP₆ octahedron, uneven bonds, angles 87 to 93°]. P1 has 2 P at 2.21 Å (107° apart) and 2 Cd at 2.67 and 2.79 Å. P2 has 3 P (2 at 2.21 and 1 at 2.30 Å) and 1 Cd at 2.98 Å.", "Formation energy: −0.094 eV per atom, from hcp Cd (space group P6_3/mmc) and black P (space group Cmce; measured enthalpies usually start from red P or else from white P, which lies higher).", "Magnetism: no moments survive from a start with parallel spins.", "Band gap (rVV10): 0.48 eV, indirect, from Γ to a point near k = (0.12, 0, −0.21). At their nearest, the two edges' k-points lie 0.21 Å⁻¹ apart. The least direct gap is 0.63 eV, at a point near k = (0.03, 0, −0.01). Here k is in the reciprocal axes of the conventional cell."]}, "run_times": {"this_calculation": ["VASP, rVV10 single point, 3 runs (10 atoms): from 34 s (24 k-points, spin-polarised, light settings) to 51 s (96 k-points) on 16 vCPUs (Intel Xeon), summing to 2.2 min.", "The learned potential PET-OMat, finite-difference Hessian to precondition DFT's relaxation (10 atoms): 13 s on 4 vCPUs (AMD EPYC).", "VASP, rVV10 relaxation (10 atoms, 48 k-points, 3 steps): 76 s on 16 vCPUs (Intel Xeon).", "VASP, rVV10 single point with band energies (10 atoms, 96 k-points, bands at 247 k-points): 2.7 min on 16 vCPUs (Intel Xeon).", "Together these used 99 vCPU-minutes."]}}